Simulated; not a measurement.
{"title": "PH₃(g) + H* → PH₂* + H₂(g), at a surface Sn atom next to Ge on H-covered Ge(001)-2×1", "sort": "exchange with a surface group", "process": "epitaxy on Ge from the vapour, or its doping, pretreatment or contamination", "equation": "PH₃(g) + H* → PH₂* + H₂(g)", "surface": "H-covered Ge(001)-2×1: rows of dimers, eight to a cell. Each dangling bond bears H. The site is the two atoms of one dimer (Sn and Ge), which each bear H. The step takes place at the first of those two atoms. In the equation, * marks a group on the surface.", "molecules": ["phosphine"], "series": [{"series": "exchange with a surface group, as the site's atoms change (reaction: PH₃(g) + H* → PH₂* + H₂(g); crystal: Ge; face: (001)-2×1; cover of the other sites: H)", "what_changes": "the site's atoms", "here": "at a surface Sn atom next to Ge"}, {"series": "exchange with a surface group, as the reaction changes (crystal: Ge; face: (001)-2×1; cover of the other sites: H; at a surface Sn atom next to Ge)", "what_changes": "the reaction", "here": "PH₃(g) + H* → PH₂* + H₂(g)"}], "method": {"slab": "The slab has 7 atomic layers, and was built at the bulk's r²SCAN+rVV10 lattice constants. Its lowest two layers are held, as is the underside's ending of H. The top's reconstruction and cover were chosen, and weren't tested against others. For this record DFT relaxed all but the 64 held atoms of the slab's 160 (SnGe₁₁₁H₄₈), in a periodic cell of 16.00 by 16.00 Å at 90° (2.56 nm²) that is 27.5 Å high.", "dft": "Plane-wave PAW DFT in our DFT code, with a cutoff of 510 eV (around which the plane waves fade out), the single k-point (0.25, 0.25), Gaussian smearing of 0.02 eV and a dipole correction. Each gas is one molecule in a box, at the same cutoff. Structures were converged on r²SCAN+rVV10's own forces, to 0.03 eV/Å unless a doubt says otherwise, by our optimiser, in which a learned potential only chooses the next point. Each energy is then a single point with a search for lower electronic states, magnetic ones included. The values in HSE06-D3(BJ), rev-vdW-DF2, RPBE and ωB97M-V are such single points on r²SCAN+rVV10's structures, and not those methods' own minima or saddles. RPBE has no dispersion term, so can put a state that dispersion binds, as it does a large adsorbed molecule, far too high.", "search": "Paths were searched with the potential PET-MAD (PET-MAD-S 1.6, learned from r²SCAN without spin), with D3(BJ) added. From 1 choice of reacting atoms it relaxed 144 poses with the bonds half made, tried to climb from 22 of them to saddles, and drove the bonds from 10 other starts, and found 19 paths, repeats included. 4 of the lowest paths were then tried in DFT. The record gives one that runs downhill from the gas if there is one, and otherwise the lowest, preferring those without side reactions. Each saddle has a negative curvature in DFT, and was followed down on both sides. A lower path, or another reaction altogether, may exist. Any barrier between the gas and the path's start wasn't searched for in DFT.", "clusters": "A value “on a cluster” is the slab's in ωB97M-V, plus the named method's less ωB97M-V's on H13Ge3PSn, which is cut from each structure around the reacting atoms, with H on its 8 cut bonds. A gas is its own cluster. Those runs are our DFT code's, all-electron and scalar-relativistic, with the functionals in x2c-TZVPPall with added diffuse functions, and with no counterpoise correction. CCSD(T) is on restricted Hartree–Fock orbitals, with a frozen core and frozen natural orbitals, in x2c-TZVPPall, and MP2 adds the step to x2c-QZVPPall with diffuse functions, without extrapolating. Whatever the cluster leaves out, such as most of a molecule's binding by dispersion, stays the hybrid's. As a test of the cut, the change from r²SCAN+rVV10 to ωB97M-V in the barrier differs by 0.07 eV between cluster and slab, or 4% of that value.", "zero_point_terms": "They are harmonic, from the vibrations of 10 atoms at and around the reacting bonds, with all the others held. Each is for r²SCAN+rVV10's own states, and needn't suit a method whose value is between others.", "warnings": "The optimiser's points go through the program's interface for dynamics, which can warn of a trajectory's energy whenever the search jumps to an unrelated structure. A real change of electronic state at a given structure shows against its single point, and is then listed as a doubt."}, "known_errors": ["This sort of step hasn't been checked against measurements. Where 17 of our saddles' energies from the gas were set against experiments, mostly for small molecules on silicon and metals, r²SCAN+rVV10 was off by 0.38 eV on average (70% of their mean size), and too low in 16. On the same structures the error was 0.30 eV (55%) in rev-vdW-DF2, 0.28 eV (51%) in RPBE.", "In 94 random steps of this kind, a second search with two to four times the tries found a path more than 0.1 eV lower, or one with no barrier, in 6, where barriers averaged 1.0 eV. Six slower ones hadn't ended, and neither search can find a mechanism that wasn't among its routes.", "On our structures, mostly of non-metals, VASP's single points repeated 133 of r²SCAN+rVV10's barriers to 0.008 eV on average (1% of their mean size), and 159 reaction energies to 0.012 eV (1%). A finer k-mesh moved such values by under 0.01 eV on average (under 1%), and by 0.17 eV at most.", "Energies are electronic ones, extrapolated to no smearing, with no zero-point, thermal or entropy terms and no spin–orbit coupling. They hold for this slab and coverage, and the slab's size wasn't varied for this case."], "reacting_bonds": {"site_and_mechanism": "the two bonds swap partners", "bonds_to_form": ["P161–Sn11", "H162–H159"], "bonds_to_break": ["P161–H162", "Sn11–H159"]}, "outcome": "One saddle was found on the path.", "values": [{"quantity": "barrier", "definition": "The energy of the saddle less that of the path's start.", "eV": {"r²SCAN+rVV10": 1.66, "CCSD(T) on a cluster": 2.1, "HSE06-D3(BJ)": 1.76, "rev-vdW-DF2": 1.52, "RPBE": 1.56, "ωB97M-V": 2.18}, "agreement": "The slab's 4 methods with dispersion span 0.66 eV, or 40% of r²SCAN+rVV10's value.", "zero_point_term_to_add_eV": {"r²SCAN+rVV10": -0.07}}, {"quantity": "saddle's energy from the gas", "definition": "The energy of the saddle less that of the reactants apart. It's negative where the saddle lies below the gas's level.", "eV": {"r²SCAN+rVV10": 1.47, "CCSD(T) on a cluster": 1.88, "HSE06-D3(BJ)": 1.5, "rev-vdW-DF2": 1.35, "RPBE": 1.67, "ωB97M-V": 1.95}, "agreement": "The slab's 4 methods with dispersion agree on the sign, and span 0.60 eV, or 41% of r²SCAN+rVV10's value. RPBE, without dispersion, has the same sign as r²SCAN+rVV10.", "zero_point_term_to_add_eV": {"r²SCAN+rVV10": -0.03}}, {"quantity": "reverse barrier", "definition": "The energy of the saddle less that of the path's end.", "eV": {"r²SCAN+rVV10": 1.95, "CCSD(T) on a cluster": 2.33, "HSE06-D3(BJ)": 2.06, "rev-vdW-DF2": 1.86, "RPBE": 1.92, "ωB97M-V": 2.36}, "agreement": "The slab's 4 methods with dispersion span 0.50 eV, or 26% of r²SCAN+rVV10's value.", "zero_point_term_to_add_eV": {"r²SCAN+rVV10": 0.0}}, {"quantity": "largest rise", "definition": "Each method's own largest rise from one state to a later one, between the reactants and the products, among the states that it calculated. In r²SCAN+rVV10 it's from the path's start to the saddle.", "eV": {"r²SCAN+rVV10": 1.66, "CCSD(T) on a cluster": 2.1, "HSE06-D3(BJ)": 1.76, "rev-vdW-DF2": 1.52, "RPBE": 1.67, "ωB97M-V": 2.18}, "agreement": "The slab's 4 methods with dispersion span 0.66 eV, or 40% of r²SCAN+rVV10's value.", "zero_point_term_to_add_eV": {"r²SCAN+rVV10": -0.07}}, {"quantity": "adsorption energy", "definition": "The energy of the path's start less that of the reactants apart. It's negative where the gas binds, before it reacts. Only places near the reacting sites were searched.", "eV": {"r²SCAN+rVV10": -0.19, "CCSD(T) on a cluster": -0.22, "HSE06-D3(BJ)": -0.26, "rev-vdW-DF2": -0.17, "RPBE": 0.11, "ωB97M-V": -0.23}, "agreement": "The slab's 4 methods with dispersion agree on the sign, and span 0.09 eV, or 47% of r²SCAN+rVV10's value. RPBE, without dispersion, has the opposite sign to r²SCAN+rVV10.", "zero_point_term_to_add_eV": {"r²SCAN+rVV10": 0.04}}, {"quantity": "reaction energy", "definition": "The energy of the products apart less that of the reactants apart. It's negative where the step releases energy. The surface after was relaxed from this path's end, and may not be in its lowest form.", "eV": {"r²SCAN+rVV10": -0.43, "CCSD(T) on a cluster": -0.4, "HSE06-D3(BJ)": -0.49, "rev-vdW-DF2": -0.47, "RPBE": -0.29, "ωB97M-V": -0.34}, "agreement": "The slab's 4 methods with dispersion agree on the sign, and span 0.15 eV, or 35% of r²SCAN+rVV10's value. RPBE, without dispersion, has the same sign as r²SCAN+rVV10.", "zero_point_term_to_add_eV": {"r²SCAN+rVV10": -0.08}}, {"quantity": "reaction energy before anything leaves", "definition": "The energy of the path's end less that of the reactants apart.", "eV": {"r²SCAN+rVV10": -0.48, "CCSD(T) on a cluster": -0.46, "HSE06-D3(BJ)": -0.56, "rev-vdW-DF2": -0.51, "RPBE": -0.24, "ωB97M-V": -0.41}, "agreement": "The slab's 4 methods with dispersion agree on the sign, and span 0.15 eV, or 31% of r²SCAN+rVV10's value. RPBE, without dispersion, has the same sign as r²SCAN+rVV10.", "zero_point_term_to_add_eV": {"r²SCAN+rVV10": -0.03}}, {"quantity": "desorption energy of what leaves", "definition": "The energy of the products apart less that of the path's end. It includes the surface's relaxation afterwards, and no barrier to it was searched for.", "eV": {"r²SCAN+rVV10": 0.04, "CCSD(T) on a cluster": 0.06, "HSE06-D3(BJ)": 0.07, "rev-vdW-DF2": 0.04, "RPBE": -0.05, "ωB97M-V": 0.07}, "agreement": "The slab's 4 methods with dispersion agree on the sign, and span 0.03 eV. RPBE, without dispersion, has the opposite sign to r²SCAN+rVV10.", "zero_point_term_to_add_eV": {"r²SCAN+rVV10": -0.05}}], "rate_constants": {"about": "log₁₀ of rates in s⁻¹ over one saddle at one site, by harmonic transition-state theory. Each takes its method's energies, and r²SCAN+rVV10's quantum vibrations of the atoms that the zero-point terms cover, with those under 50 cm⁻¹ raised to that. The spread is that of the methods with dispersion. It isn't the whole error, since tunnelling, other paths, anharmonic motion and the other atoms' entropy are left out. None is given where a barrier is too low for the theory, or from a molecule that the method binds by under 3kT. They haven't been checked against measurements, and aren't rates of growth or etching.", "tables": [{"of": "From the gas over the saddle. It's for a free site and an ideal gas at 1 Torr, and holds while adsorbed molecules mostly desorb again. None is given where they would mostly fill the site.", "rates": [{"celsius": 300, "log10_per_second": {"r²SCAN+rVV10": -9.9, "CCSD(T) on a cluster": -13.4, "HSE06-D3(BJ)": -10.1, "rev-vdW-DF2": -8.8, "RPBE": -11.7, "ωB97M-V": -14.1}, "spread_in_decades": 5.3}, {"celsius": 400, "log10_per_second": {"r²SCAN+rVV10": -7.9, "CCSD(T) on a cluster": -10.9, "HSE06-D3(BJ)": -8.1, "rev-vdW-DF2": -7.0, "RPBE": -9.4, "ωB97M-V": -11.5}, "spread_in_decades": 4.5}, {"celsius": 500, "log10_per_second": {"r²SCAN+rVV10": -6.4, "CCSD(T) on a cluster": -9.1, "HSE06-D3(BJ)": -6.6, "rev-vdW-DF2": -5.6, "RPBE": -7.8, "ωB97M-V": -9.5}, "spread_in_decades": 3.9}]}, {"of": "From the path's start over the saddle. The molecule can desorb instead, so this doesn't rank gases by how readily they react.", "rates": [{"celsius": 300, "log10_per_second": {"r²SCAN+rVV10": -2.2, "CCSD(T) on a cluster": -6.1, "HSE06-D3(BJ)": -3.1, "rev-vdW-DF2": null, "RPBE": null, "ωB97M-V": -6.8}}, {"celsius": 400, "log10_per_second": {"r²SCAN+rVV10": null, "CCSD(T) on a cluster": -3.4, "HSE06-D3(BJ)": -0.9, "rev-vdW-DF2": null, "RPBE": null, "ωB97M-V": -4.1}}, {"celsius": 500, "log10_per_second": {"r²SCAN+rVV10": null, "CCSD(T) on a cluster": null, "HSE06-D3(BJ)": 0.7, "rev-vdW-DF2": null, "RPBE": null, "ωB97M-V": null}}]}]}, "states": {"about": "All of these are r²SCAN+rVV10's, unless a key names another method. An atom's number is its place in the cell, and a bonded neighbour is any atom within about 1.3 times the sum of the covalent radii, which at a saddle can be a mere contact. Energies count from the surface before the step, with any arriving gas far away. An imaginary wavenumber is from DFT's curvature along a direction that the optimiser's model gave, so its size is a lower limit. Stiff vibrations are the harmonic ones above 1300 cm⁻¹, of the atoms around the reacting bonds alone. Bader's charges are left out where their basins were doubtful, and on a slab with covalent bonds between like atoms, where their signs can mislead. Löwdin's are on another scale, and are too positive by the electrons that their orbitals miss, as their mean shows. A slab's gap and edges are those of the whole thin slab at its k-points, surface states and underside included, so they aren't the material's own. Those points omit Γ, so they can overstate even the slab's gap, and serve only to compare states. Where a molecule has no bound empty level, its LUMO is a state of its box. The dipole is the whole cell's, and is positive where its positive end is on top.", "in_order": [{"state": "the surface before the step", "is": "a minimum", "lengths_Å": {"Sn11–H159": 1.72}, "stiff_vibrations_per_cm": [1851, 2051], "bonded_neighbours_Å": {"Sn11": "H159 1.72, Ge23 2.61, Ge27 2.61, Ge12 2.67", "H159": "Sn11 1.72"}, "loewdin_charges_e": {"Sn11": 0.34, "H159": -0.07, "mean of all atoms": 0.03}, "gap_eV": {"r²SCAN+rVV10": 1.78, "HSE06-D3(BJ)": 2.17}, "band_edges_from_the_vacuum_eV": {"r²SCAN+rVV10": {"highest_filled": -5.12, "lowest_empty": -3.34}, "HSE06-D3(BJ)": {"highest_filled": -5.29, "lowest_empty": -3.12}}, "dipole_e_Å": 0.19}, {"state": "the arriving gas", "is": "a molecule of PH₃", "lengths_Å": {"P161–H162": 1.42}, "stiff_vibrations_per_cm": [2395, 2403, 2405], "bonded_neighbours_Å": {"P161": "H162 1.42, H163 1.42, H164 1.42", "H162": "P161 1.42"}, "loewdin_charges_e": {"P161": 0.06, "H162": 0.04, "mean of all atoms": 0.05}, "homo_lumo_gap_eV": {"r²SCAN+rVV10": 6.77, "HSE06-D3(BJ)": 6.92}}, {"state": "the path's start", "is": "a minimum", "energy_eV": -0.19, "lengths_Å": {"P161–Sn11": 3.79, "H162–H159": 3.27, "P161–H162": 1.42, "Sn11–H159": 1.72}, "stiff_vibrations_per_cm": [1838, 2049, 2395, 2403, 2409], "bonded_neighbours_Å": {"Sn11": "H159 1.72, Ge23 2.61, Ge27 2.62, Ge12 2.67", "H159": "Sn11 1.72", "P161": "H163 1.42, H162 1.42, H164 1.42", "H162": "P161 1.42"}, "loewdin_charges_e": {"Sn11": 0.34, "H159": -0.09, "P161": 0.07, "H162": 0.05, "mean of all atoms": 0.03}, "gap_eV": {"r²SCAN+rVV10": 1.78, "HSE06-D3(BJ)": 2.17}, "dipole_e_Å": 0.35}, {"state": "the saddle", "is": "a saddle", "energy_eV": 1.47, "lengths_Å": {"P161–Sn11": 2.9, "H162–H159": 0.98, "P161–H162": 1.69, "Sn11–H159": 2.05}, "angles_deg": {"H162–P161–Sn11": 65, "H159–Sn11–P161": 53, "P161–H162–H159": 119, "Sn11–H159–H162": 120}, "imaginary_wavenumber_per_cm": 1023, "stiff_vibrations_per_cm": [1345, 1618, 2051, 2237, 2409], "bonded_neighbours_Å": {"Sn11": "H159 2.05, Ge27 2.63, Ge23 2.65, Ge12 2.67, P161 2.90", "H159": "H162 0.98, Sn11 2.05", "P161": "H163 1.42, H164 1.44, H162 1.69, Sn11 2.90", "H162": "H159 0.98, P161 1.69"}, "loewdin_charges_e": {"Sn11": 0.35, "H159": -0.07, "P161": 0.0, "H162": 0.09, "mean of all atoms": 0.03}, "gap_eV": {"r²SCAN+rVV10": 1.74, "HSE06-D3(BJ)": 2.13}, "dipole_e_Å": 0.23}, {"state": "the path's end", "is": "a minimum", "energy_eV": -0.48, "lengths_Å": {"P161–Sn11": 2.53, "H162–H159": 0.74, "P161–H162": 3.3, "Sn11–H159": 3.87}, "stiff_vibrations_per_cm": [2054, 2363, 2382, 4396], "bonded_neighbours_Å": {"Sn11": "P161 2.53, Ge27 2.62, Ge23 2.62, Ge12 2.68", "H159": "H162 0.74", "P161": "H163 1.42, H164 1.42, Sn11 2.53", "H162": "H159 0.74"}, "loewdin_charges_e": {"Sn11": 0.34, "H159": 0.02, "P161": -0.06, "H162": 0.04, "mean of all atoms": 0.03}, "gap_eV": {"r²SCAN+rVV10": 1.77, "HSE06-D3(BJ)": 2.17}, "dipole_e_Å": 0.15}, {"state": "the surface after the step", "is": "a minimum", "lengths_Å": {"P161–Sn11": 2.53}, "stiff_vibrations_per_cm": [2049, 2363, 2372], "bonded_neighbours_Å": {"Sn11": "P161 2.53, Ge27 2.61, Ge23 2.62, Ge12 2.68", "P161": "H163 1.42, H164 1.42, Sn11 2.53"}, "loewdin_charges_e": {"Sn11": 0.34, "P161": -0.06, "mean of all atoms": 0.03}, "gap_eV": {"r²SCAN+rVV10": 1.78, "HSE06-D3(BJ)": 2.17}, "band_edges_from_the_vacuum_eV": {"r²SCAN+rVV10": {"highest_filled": -5.14, "lowest_empty": -3.36}, "HSE06-D3(BJ)": {"highest_filled": -5.32, "lowest_empty": -3.15}}, "dipole_e_Å": 0.15}, {"state": "the leaving gas", "is": "a molecule of H₂", "lengths_Å": {"H162–H159": 0.74}, "stiff_vibrations_per_cm": [4429], "bonded_neighbours_Å": {"H159": "H162 0.74", "H162": "H159 0.74"}, "loewdin_charges_e": {"H159": 0.04, "H162": 0.04, "mean of all atoms": 0.04}, "homo_lumo_gap_eV": {"r²SCAN+rVV10": 10.91, "HSE06-D3(BJ)": 11.49}}]}, "structures": {"about": "Positions in Å of the reacting groups and the atoms that hold them, with the vacuum along +z. The slab is periodic in its plane, so two bonded atoms may be printed a cell apart. The minima and saddles are r²SCAN+rVV10's.", "the path's start": "Sn11 8.73 7.99 15.55; Ge12 11.39 7.99 15.40; Ge23 8.09 5.93 14.07; Ge27 8.09 10.07 14.10; H159 8.10 7.91 17.15; P161 9.95 10.03 18.50; H162 10.38 8.92 19.26; H163 8.74 10.17 19.22; H164 10.65 10.97 19.30", "the saddle": "Sn11 8.76 8.03 15.60; Ge12 11.43 8.00 15.39; Ge23 8.08 5.95 14.10; Ge27 8.08 10.06 14.07; H159 8.31 7.14 17.38; P161 8.39 9.33 18.16; H162 8.39 7.64 18.22; H163 7.00 9.17 17.91; H164 8.20 10.49 18.99", "the path's end": "Sn11 8.72 8.00 15.55; Ge12 11.39 8.00 15.40; Ge23 8.09 5.93 14.07; Ge27 8.09 10.07 14.07; H159 10.34 5.69 18.19; P161 7.76 8.17 17.89; H162 10.31 6.23 18.70; H163 7.61 6.76 18.00; H164 6.44 8.34 17.38"}, "run_times": ["relaxations with the learned potential PET-MAD and D3(BJ) (160 atoms): 27 s on 8 vCPUs (AMD EPYC).", "search for the step's paths with the learned potential PET-MAD and D3(BJ) (164 atoms): 3,642 s on 16 vCPUs (Intel Xeon).", "r²SCAN+rVV10 relaxation in our DFT code, with the learned potential PET-MAD choosing the steps, 5 runs (160 to 164 atoms): 182 to 463 s each on 16 vCPUs (AMD EPYC, Intel Xeon, Intel Xeon 6975P-C).", "r²SCAN+rVV10 single point in our DFT code, with a search for lower electronic states, 8 runs (160 to 164 atoms): 228 to 855 s each on 16 vCPUs (AMD EPYC, Intel Xeon).", "r²SCAN+rVV10 relaxation of a molecule in our DFT code, with the learned potential PET-MAD choosing the steps, 3 runs (2 to 4 atoms): 12 to 33 s each on 8 vCPUs (AMD EPYC, Intel Xeon).", "r²SCAN+rVV10 single point of a molecule in our DFT code, with a search for lower electronic states, 2 runs (2 to 4 atoms): 16 to 20 s each on 8 vCPUs (AMD EPYC, AMD EPYC 9755).", "r²SCAN+rVV10 search for saddles and their ends in our DFT code, with the learned potential PET-MAD choosing the steps (164 atoms): 4,284 s on 16 vCPUs (AMD EPYC).", "rev-vdW-DF2 single point of a molecule in our DFT code, with a search for lower electronic states, 2 runs (2 to 4 atoms): 9 to 16 s each on 8 vCPUs (AMD EPYC, Intel Xeon).", "RPBE single point of a molecule in our DFT code, with a search for lower electronic states, 2 runs (2 to 4 atoms): 6 to 10 s each on 8 vCPUs (AMD EPYC, Intel Xeon).", "HSE06-D3(BJ) single point of a molecule in our DFT code, with a search for lower electronic states, 2 runs (2 to 4 atoms): 10 to 22 s each on 8 vCPUs (AMD EPYC, Intel Xeon).", "ωB97M-V single point of a molecule in our DFT code, with a search for lower electronic states, 2 runs (2 to 4 atoms): 29 to 48 s each on 8 vCPUs (AMD EPYC, AMD EPYC 9755).", "rev-vdW-DF2 single point in our DFT code, with a search for lower electronic states (160 atoms): 245 s on 16 vCPUs (AMD EPYC).", "RPBE single point in our DFT code, with a search for lower electronic states (160 atoms): 249 s on 16 vCPUs (Intel Xeon).", "a run of our DFT code that needed more memory, 2 runs (160 atoms): 667 to 1,033 s each on 16 vCPUs (AMD EPYC, Intel Xeon).", "HSE06-D3(BJ) single point in our DFT code, with a search for lower electronic states (160 atoms): 2,155 s on 32 vCPUs (Intel Xeon).", "ωB97M-V single point in our DFT code, with a search for lower electronic states (160 atoms): 3,157 s on 32 vCPUs (AMD EPYC).", "rev-vdW-DF2 single points on 4 structures in our DFT code, with a search for lower electronic states (164 atoms): 836 s on 16 vCPUs (AMD EPYC).", "RPBE single points on 4 structures in our DFT code, with a search for lower electronic states (164 atoms): 733 s on 16 vCPUs (AMD EPYC).", "HSE06-D3(BJ) single points on 4 structures in our DFT code, with a search for lower electronic states (164 atoms): 165 s on one H100.", "ωB97M-V single points on 4 structures in our DFT code, with a search for lower electronic states (164 atoms): 545 s on one H100.", "r²SCAN+rVV10 force constants by finite differences in our DFT code, 5 runs (160 to 164 atoms): 1,401 to 3,099 s each on 16 vCPUs (AMD EPYC, Intel Xeon, Intel Xeon 6975P-C).", "r²SCAN+rVV10 force constants by finite differences in our DFT code, 2 runs (2 to 4 atoms): 36 to 55 s each on 8 vCPUs (AMD EPYC, Intel Xeon).", "single points of a molecule or a capped cluster in HSE06-D3(BJ), ωB97M-V, r²SCAN+rVV10, in a triple-zeta basis, in our DFT code, 7 runs (2 to 18 atoms): 3 to 43 s each on 8 vCPUs (AMD EPYC, AMD EPYC 9755).", "CCSD(T) of a molecule or a capped cluster in a triple-zeta basis, with MP2 in a quadruple-zeta one, in our DFT code, 5 runs (14 to 18 atoms): 44 to 300 s each on 16 vCPUs (AMD EPYC, Intel Xeon).", "CCSD(T) of a molecule or a capped cluster in a triple-zeta basis, with MP2 in a quadruple-zeta one, in our DFT code, 2 runs (2 to 4 atoms): 2 to 3 s each on 8 vCPUs (AMD EPYC, AMD EPYC 9755)."]}